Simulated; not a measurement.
{"formula": "Ca3Pt4Cd8", "space_group": "Fm-3m", "property": "optical response and colour of a metal", "method": {"name": "r²SCAN", "program": "dft", "known_error": "In our tests on 21 metals, its reflectance near 633 nm missed the measured one by 4 percentage points in the median, but by 19 to 28 in copper, TiN and AuAl₂, and in an earlier test by 38 in VN."}, "notes": ["The spectrum is that of independent particles, without local fields or spin–orbit coupling. The free electrons' damping isn't calculated, but taken as 0.1 eV. The transitions between bands are smeared by 0.1 eV, and their lifetimes, which would smooth peaks and dips, are left out.", "A reflectance is a flat surface's at normal incidence, and the colour is that of its mirror reflection in daylight. They and ε are means over polarisations. The film is free-standing and has that mean ε, and the sunlight is AM1.5G. The sphere is far smaller than the wavelength, and a value for a range is a mean over photon energy.", "The lowest plasmon is taken as the first energy at which ε₁ rises through zero with an ε₂ under 2, or under 5 if that zero is sharp. The strongest peak of energy loss can lie far higher. Over 8 eV ε₁ often grazes zero, so the plasmon can be many eV wide, and another zero could have counted. Its energy hasn't been tested against measurement."], "structure": {"cell": {"a": 13.548}, "sites": [["Ca", "24e", 0.212, 0, 0], ["Pt", "4a", 0, 0, 0], ["Pt", "4b", 0.5, 0.5, 0.5], ["Pt", "24d", 0, 0.25, 0.25], ["Cd", "32f", 0.1649, 0.1649, 0.1649], ["Cd", "32f", 0.3806, 0.3806, 0.3806]], "relaxed_in": "r²SCAN", "starting_structure": "a measured one from the Crystallography Open Database"}, "values": {"unscreened_plasma_energy_of_free_electrons_eV": 3.25, "lowest_plasmon_eV": 8.66, "interband_onset_eV": null, "reflectance_percent": {"450 nm": 44, "550 nm": 63, "633 nm": 66, "650 nm": 66}, "permittivity_at_633_nm": {"ε1": -9.7, "ε2": 12}, "interband_ε2": {"0.5 eV": 131, "0.75 eV": 46, "1 eV": 29, "1.25 eV": 20, "1.5 eV": 14, "2 eV": 11, "3 eV": 8.2, "5 eV": 4.3}, "plasmonic_quality_−ε1/ε2_at_633_nm": 0.8, "colour_CIELAB": {"L*": 83, "a*": -1, "b*": 16, "C*": 16}, "sunlight_absorbed_by_an_opaque_piece_percent": 31, "daylight_through_a_10_nm_film_percent": 40, "absorption_of_a_small_sphere_in_water_um2_per_um3": {"400 to 700 nm": 29, "700 to 1350 nm": 4.7}, "mean_interband_ε2_from_800_to_2500_nm": 38}, "ground_state": {"method": "r²SCAN", "program": "dft", "energy_above_hull_meV_per_atom": 9, "magnetic_order": "none"}, "notes_on_the_results": {"notes": ["With the transitions between bands, the lowest plasmon lies at 8.66 eV, where the mean ε₁ rises through zero and ε₂, with the free electrons' part, is 2.0.", "The mean ε₂ of the transitions between bands is already over 1 at 0.3 eV, the lowest energy that is looked at, so no onset is given. A clear window, in which it stays under 1 just above the plasmon, is looked for only where the plasmon lies under 5 eV.", "The absorption of a small sphere of it in water has no strong, clear peak between 0.5 and 5 eV, but rises to 94 μm² per μm³ by 5 eV. The sphere's plasmon needs ε₁ near −3.5 and a small ε₂."]}, "run_times": {"this_property": ["r²SCAN single point with independent-particle optics (30 atoms, 5×5×5 k-mesh, 510 bands, k·p interpolation between the k-points): 2.3 min on 16 vCPUs (Intel Xeon)."]}}